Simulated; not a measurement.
{"formula": "HfNb2Se6", "space_group": "C2/m", "property": "plasma frequency and Fermi velocity", "method": {"name": "r²SCAN+rVV10", "program": "The DFT code and BoltzTraP2 26.3.1", "known_error": "In our tests on 28 metals, its plasma frequencies missed the measured ones by 13% in the median and were mostly too high, most of all in the magnets Fe and FeSn, at 1.7 and 2.6 times the measured."}, "notes": ["BoltzTraP2 interpolated the bands from 761 irreducible k-points. The sums over the Fermi surface are at 300 K, without spin–orbit coupling, averaged over magnetic domains. The plasma frequency is Drude's, unscreened. All electrons are taken to have one mean free path λ, which isn't calculated. Correlations that make electrons heavier are left out.", "These are the figures of the magnetic order that is given, and can change much with that order."], "caution": "The crystal's structure or ground state is in some doubt; see the notes after the results.", "structure": {"cell": {"a": 13.89, "b": 3.582, "c": 8.83, "beta": 108.61}, "sites": [["Hf", "2a", 0, 0, 0], ["Nb", "4i", 0.3251, 0, 0.6515], ["Se", "4i", 0.0306, 0, 0.3136], ["Se", "4i", 0.3123, 0, 0.3551], ["Se", "4i", 0.3557, 0, 0.967]], "relaxed_in": "r²SCAN+rVV10", "starting_structure": "a calculated one from the Alexandria database"}, "values": {"plasma_frequency_eV": 2.33, "rms_fermi_velocity_1e5_m_per_s": 4.13, "resistivity_times_mean_free_path_1e-16_ohm_m2": 39.0, "lowest_plasma_frequency_eV": 0.86, "highest_plasma_frequency_eV": 3.13, "resistivity_times_mean_free_path_along_best_axis_1e-16_ohm_m2": 23.8, "resistivity_times_mean_free_path_along_worst_axis_1e-16_ohm_m2": 266}, "ground_state": {"method": "r²SCAN+rVV10", "program": "dft", "energy_above_hull_meV_per_atom": 52, "magnetic_order": "antiferromagnetic"}, "notes_on_the_results": {"notes": ["The plasma frequency is 3.13 eV along b, 2.41 at 26° from [101] and 0.86 along [10−1], with a root mean square of 2.33. On their own k-mesh, these sums have 0.28 states per eV and atom at the Fermi level.", "The resistivity times λ is 23.8 × 10⁻¹⁶ Ω m² along b, 32.3 at 26° from [101] and 266 along [10−1], with a harmonic mean of 39.0.", "The remaining notes are on the crystal's structure and ground state.", "DFT often gives a metal weak moments that the real one lacks, so this one's may not be real.", "In its magnetic order, a distortion strains the crystal by up to 0.5% and shifts atoms by up to 0.06 Å, which is averaged out in the structure that is given."]}, "run_times": {"this_property": ["r²SCAN+rVV10 single point with band energies, 6 runs (18 atoms, 240 k-points, spin-polarised): from 2.0 min (bands at 100 k-points) to 5.1 min (bands at 320 k-points) on 16 vCPUs (AMD EPYC), summing to 23 min.", "BoltzTraP2, band interpolation and Boltzmann transport, 3 runs (18 atoms, 16 bands): from 3 s (100 irreducible k-points) to 5 s (761 irreducible k-points) on 4 vCPUs (AMD EPYC), summing to 11 s.", "Together these used 6.1 vCPU-hours."]}}